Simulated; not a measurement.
{"formula": "Mg2Ge", "space_group": "Fm-3m", "property": "point defect", "of": {"defect": "interstitial Ge"}, "method": {"name": "DD-RSH-CAM supercell at one k-point, with the atoms held where r²SCAN left them after a search in PBEsol, and corrected for its size", "program": "VASP 6.6.1, with our DFT code for the band gap and the permittivities, and pydefect 0.10.1 for the correction", "known_error": "This sort of defect wasn't checked systematically, but donors' levels deeper than 0.1 eV were 0.4 eV from measured ones on average, and anion vacancies' 0.2 eV."}, "notes": ["Only the nearest neighbours are listed, so longer bonds may be left out.", "A shallow level's depth isn't the hybrid's own, since the model takes its mass and permittivity from the study in r²SCAN."], "caution": "Some of these results are doubtful; see the notes after them.", "structure": {"cell": {"a": 6.367}, "sites": [["Mg", "8c", 0.25, 0.25, 0.25], ["Ge", "4a", 0, 0, 0]], "relaxed_in": "r²SCAN", "starting_structure": "a measured one from the Crystallography Open Database"}, "values": {"host_band_gap_eV": 0.49, "stable_charges": [2, 1, 0], "further_charges_may_be_stable": true, "transition_levels": [{"charges": "+2/+1", "above_valence_band_eV": 0.45, "below_conduction_band_eV": 0.04, "kind": "shallow donor"}, {"charges": "+1/0", "above_valence_band_eV": 0.49, "below_conduction_band_eV": 0.0, "kind": "shallow donor"}]}, "ground_state": {"method": "r²SCAN", "program": "our DFT code", "energy_above_hull_meV_per_atom": 0, "magnetic_order": "none"}, "notes_on_the_results": {"notes": ["Charges from +4 to 0 were calculated, in a supercell of 48 atoms whose images lie 11.0 Å apart. There, at one mean-value k-point, away from Γ, VASP relaxed 16 defect structures with PBEsol, and then, with r²SCAN, the best at each charge that the defect held. A relaxation stops, often at its first step in the second functional, once it is predicted to gain under 4 meV more in the first or 8 meV in the second, and that gain is counted. One that runs out of steps may have up to 50 meV left. The size correction (after Kumagai and Oba) uses a static permittivity of 19.6.", "VASP then ran DD-RSH-CAM on three of the defect's structures and on the perfect cell, with the atoms held. Those are the states that were stable in r²SCAN or might become so, and the hybrid hasn't tested any other charge. The valence-band top is the perfect cell's highest level, moved by r²SCAN's step from its k-point to the true top, and the gap of 0.5 eV is DD-RSH-CAM's by our DFT code. DD-RSH-CAM's share of exact exchange falls from 100% at short range to 8% at long range, which is the inverse of the crystal's electronic permittivity, and is half way between at 0.4 Å.", "As the Fermi level rises through the gap, the defect's charge goes from +2 to +1, then 0. (+2/+1) is shallow: no deeper state of its electron was found, and a hydrogen-like model with a calculated band mass of 0.26 free-electron masses binds it by roughly 0.037 eV. (+1/0) is shallow: no deeper state of its electron was found, and a hydrogen-like model with a calculated band mass of 0.26 free-electron masses binds it by under 0.01 eV. No negative state was found to be stable in the gap.", "Counting from the valence-band top, the study from r²SCAN's energies, in HSE06's gap of 0.5 eV, has (+2/+1) shallow, about 0.037 eV from the conduction-band bottom by a hydrogen-like model; (+1/0) shallow, under 0.01 eV from the conduction-band bottom by a hydrogen-like model.", "At a charge of +2, it has 8 Mg at 2.86 Å and 6 Ge at 3.15 to 3.20 Å.", "No run was made at a negative charge, since the search stops where PBEsol shows no level of the defect's own for more electrons, so such a state isn't ruled out.", "The remaining notes are on the crystal's structure and ground state.", "In r²SCAN, a gap as narrow as this crystal's is often half the real one, or less."]}, "run_times": {"this_property": ["Our DFT code, r²SCAN DFPT permittivity and Born charges with their ground state (3 atoms, 6×6×6 k-mesh, 9×9×9 k-mesh for the density and further k-points of its own for the field's response): 18 s on 4 vCPUs (AMD EPYC).", "Our DFT code, RPA@r²SCAN dielectric matrix at one q-point with its ground state (3 atoms, 2×2×2 k-mesh, 579 empty bands, 150 eV screening cutoff): 4 s on 4 vCPUs (Intel Xeon).", "Our DFT code, DD-RSH-CAM single point (3 atoms, 6×6×6 k-mesh): 9 s on 16 vCPUs (AMD EPYC).", "Our DFT code, DD-RSH-CAM's screened stand-in single point with band energies (3 atoms, 6×6×6 k-mesh, bands at 1 k-point): 12 s on 16 vCPUs (AMD EPYC).", "Our DFT code, r²SCAN single point (3 atoms, 5×5×5 k-mesh): 3 s on 4 vCPUs (Intel Xeon).", "Our DFT code, HSE06 single point with band energies (3 atoms, 6×6×6 k-mesh, bands at 1 k-point): 9 s on 16 vCPUs (Intel Xeon).", "Our DFT code, r²SCAN single point with band energies (3 atoms, 7×7×7 k-mesh, bands at 4 k-points): 4 s on 4 vCPUs (Intel Xeon).", "Our DFT code, r²SCAN DFPT Γ-point phonons, permittivity and Born charges with their ground state (3 atoms, 6×6×6 k-mesh, 9×9×9 k-mesh for the density and further k-points of its own for the field's response): 27 s on 4 vCPUs (Intel Xeon).", "pydefect, finite-size charge corrections, 16 runs: 1 to 3 s each on 4 vCPUs (AMD EPYC), summing to 36 s.", "Its runs, timed or not, include those on the perfect crystal, and the semilocal search for the defect's structures."]}}